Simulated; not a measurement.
{"formula": "MnAl6Si4O19", "space_group": "P2_1/m", "property": "effective masses", "method": {"name": "r²SCAN+U without spin–orbit coupling or phonons, as the bare bands' conductivity masses, averaged over each edge's carriers at 300 K", "program": "The DFT code and BoltzTraP2 26.3.1"}, "notes": ["A carrier's mass is the harmonic mean over directions.", "The distance to the next band is the least at one k-point, among the states within 0.1 eV of the edge.", "The moments are held in their order, which a real crystal may have lost at 300 K. Another order, even of nearly the same energy, can halve or double a heavy mass.", "Values are capped at 50 mₑ. A heavier mass is only rough, and the interpolation's noise can make it far too light.", "These masses can depend strongly on the U, and with the same U two codes differed by a quarter in one of our tests. Real carriers in such a crystal may hop as small polarons, which are left out.", "Coordinates of k are in the reciprocal axes of the conventional cell.", "The remaining notes are on the crystal's structure and ground state.", "In our tests on oxides, the gap in r²SCAN with a U missed measured ones by 0.5 eV on average, and was about as often too wide as too narrow.", "r²SCAN+U can choose the wrong magnetic order, or give one to a crystal that really has none."], "caution": "Some of these results are doubtful; see the notes after them.", "values": {"electron_mass_mₑ": 27, "electron_masses_by_direction_mₑ": {"along b": 8.9, "at 8° from [10−1]": "over 50", "at 5° from [101]": "over 50"}, "electron_density_of_states_mass_mₑ": 14, "effective_density_of_conduction_states_at_300_K_per_cm3": 1.2e+21, "conduction_bottom_at": "Γ", "distance_to_the_next_conduction_band_of_its_spin_eV": 0.15, "hole_mass_mₑ": 32, "hole_masses_by_direction_mₑ": {"along b": 11, "at 5° from the normal to the bc plane": "over 50", "at 5° from c": "over 50"}, "hole_density_of_states_mass_mₑ": 22, "effective_density_of_valence_states_at_300_K_per_cm3": 2.5e+21, "valence_top_at": "near k = (0.5, 0.23, −0.5)", "distance_to_the_next_valence_band_of_its_spin_eV": 0.0}, "structure": {"cell": {"a": 9.504, "b": 5.684, "c": 11.779, "beta": 107.89}, "sites": [["Mn", "2e", 0.1359, 0.25, 0.374], ["Al", "2e", 0.1785, 0.25, 0.0955], ["Al", "2e", 0.4083, 0.25, 0.865], ["Al", "4f", 0.0922, 0.0025, 0.8338], ["Al", "4f", 0.4341, 0.0085, 0.3076], ["Si", "2e", 0.6042, 0.25, 0.1509], ["Si", "2e", 0.6717, 0.25, 0.5335], ["Si", "2e", 0.8238, 0.25, 0.9059], ["Si", "2e", 0.9919, 0.25, 0.5822], ["O", "2e", 0.0454, 0.25, 0.1744], ["O", "2e", 0.1265, 0.25, 0.5232], ["O", "2e", 0.2179, 0.25, 0.845], ["O", "2e", 0.3399, 0.25, 0.2098], ["O", "2e", 0.5137, 0.25, 0.0124], ["O", "2e", 0.5172, 0.25, 0.5987], ["O", "2e", 0.5497, 0.25, 0.398], ["O", "2e", 0.6673, 0.25, 0.8052], ["O", "2e", 0.7812, 0.25, 0.1659], ["O", "2e", 0.8276, 0.25, 0.4914], ["O", "2e", 0.9632, 0.25, 0.8536], ["O", "4f", 0.0108, 0.012, 0.6683], ["O", "4f", 0.1586, 0.5134, 0.0118], ["O", "4f", 0.2836, 0.0115, 0.3878], ["O", "4f", 0.4293, 0.5066, 0.7868]], "relaxed_in": "r²SCAN+U (U = 1.7 eV on Mn)", "starting_structure": "a calculated one from the Alexandria database"}, "ground_state": {"method": "r²SCAN+U", "program": "dft", "energy_above_hull_meV_per_atom": 74, "magnetic_order": "antiferromagnetic"}, "notes_on_the_results": {"notes": ["Electrons, whose edge lies at Γ: 8.92 mₑ along b, 5200 at 8° from [10−1] and 8700 at 5° from [101], with a harmonic mean of 26.7. Their density-of-states mass, with all bands and valleys, is 13.5 mₑ. At the edge's own wavevector, the next band of its spin lies 0.48 eV higher. Among the states within 0.1 eV of the edge, that vertical distance falls to about 0.15 eV.", "The valence band comes within 0.02 eV of its top at Γ too.", "Holes, whose edge lies at a point near k = (0.5, 0.23, −0.5): 11.2 mₑ along b, 310 at 5° from the normal to the bc plane and 410 at 5° from c, with a harmonic mean of 31.6. Their band comes within 0.02 eV of that edge at Γ, where the gap counts as direct. Their density-of-states mass, with all bands and valleys, is 21.7 mₑ. At the edge's own wavevector, the next band of its spin lies 0.09 eV lower. Among the states within 0.1 eV of the edge, that vertical distance falls to zero.", "The gap of these bands, 1.67 eV, is well under HSE06's, 2.85, but HSE06 can overstate the gaps of such compounds, so either may be the nearer."], "on_the_method": {"known_error": "We have no test on magnets or on bands as narrow as its electrons' and holes', whose masses depend strongly on the functional and the U, and whose real carriers often hop as small polarons."}}, "run_times": {"this_property": ["r²SCAN+U single point with band energies, 7 runs (60 atoms, 72 k-points, spin-polarised): from 35 s (bands at 1 k-point) to 12 min (bands at 160 k-points) on 16 vCPUs, summing to 30 min.", "BoltzTraP2, band interpolation and Boltzmann transport (60 atoms, 18 bands, 201 irreducible k-points): 4 s on 4 vCPUs (AMD EPYC).", "Together these used 8.0 vCPU-hours."]}}